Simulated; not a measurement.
{"formula": "BaSm2Ti3O10", "space_group": "Cmcm", "property": "elastic stiffness", "method": {"name": "r²SCAN, from the stresses under strains of about 1% with the atoms relaxed, at 0 K", "program": "our DFT code", "known_error": "In our tests of r²SCAN on semiconductors and insulators without moments, the bulk modulus was typically 6% from the measured one (167 crystals), and the shear modulus 4%, mostly too high (57)."}, "notes": ["The constants are the independent ones, in Voigt's notation, with x along a and y in the plane of a and b.", "The first three moduli are a polycrystal's, as Hill's means of Reuss's and Voigt's bounds, and they give the sound speeds and the Debye temperature. The hydrostatic bulk modulus is a single crystal's, in the limit of zero pressure. The minimum conductivity is Cahill's estimate of what vibrations alone would carry in the same solid fully disordered, at high temperature, and isn't the crystal's.", "An elastically stable crystal can still have unstable vibrations.", "With 4f held in the core, any softening from those electrons' order or their response to a strain is left out. In our tests on 19 such crystals of trivalent lanthanides, eight of them elements, the bulk modulus was typically 4% from the measured one.", "The remaining notes are on the crystal's structure and ground state.", "Sm is calculated as trivalent, with its 4f electrons held in the core, so their moment and levels are left out. Its PAW file is pslibrary's, regenerated with an added f projector that was set by agreement with VASP.", "Sm's empty 4f level may really lie below the conduction band, and narrow the gap.", "The gap in r²SCAN is usually too narrow, unless a real 4f level lies inside it."], "values": {"bulk_modulus_GPa": 148, "shear_modulus_GPa": 70.3, "young_modulus_GPa": 182, "poisson_ratio": 0.29, "elastically_stable": true, "elastic_constants_GPa": {"C11": 297, "C12": 112, "C13": 97.6, "C22": 170, "C23": 94.1, "C33": 307, "C44": 69.1, "C55": 98.7, "C66": 47.1}, "density_g_per_cm3": 5.95, "hydrostatic_bulk_modulus_GPa": 142, "bulk_modulus_bounds_GPa": [142, 153], "shear_modulus_bounds_GPa": [66.2, 74.4], "universal_anisotropy_index": 0.7, "bulk_over_shear_modulus": 2.1, "young_moduli_along_x_y_z_GPa": [219, 116, 249], "linear_compressibilities_along_x_y_z_per_TPa": [1.28, 4.17, 1.57], "longitudinal_sound_speed_km_per_s": 6.37, "transverse_sound_speed_km_per_s": 3.44, "mean_sound_speed_km_per_s": 3.84, "debye_temperature_K": 486, "minimum_lattice_thermal_conductivity_W_per_m_K": 1.3}, "structure": {"cell": {"a": 3.88, "b": 28.057, "c": 7.603}, "sites": [["Ba", "4c", 0, 0.2565, 0.25], ["Sm", "4c", 0, 0.4273, 0.25], ["Sm", "4c", 0, 0.5805, 0.25], ["Ti", "4a", 0, 0, 0], ["Ti", "8f", 0, 0.1454, 0.5053], ["O", "4b", 0, 0.5, 0], ["O", "4c", 0, 0.1472, 0.25], ["O", "4c", 0, 0.8787, 0.25], ["O", "4c", 0, 0.9812, 0.25], ["O", "8f", 0, 0.0664, 0.0599], ["O", "8f", 0, 0.2068, 0.5481], ["O", "8f", 0, 0.3705, 0.008]], "relaxed_in": "r²SCAN", "starting_structure": "a calculated one from the Materials Project"}, "ground_state": {"method": "r²SCAN", "program": "our DFT code", "energy_above_hull_meV_per_atom": 18, "magnetic_order_without_4f_moments": "none"}, "run_times": {"this_property": ["Our DFT code, r²SCAN relaxation in a fixed cell for the elastic constants, 7 runs (32 atoms, 60 k-points): from 15 s (1 step) to 56 s (7 steps) on 16 vCPUs (AMD EPYC), summing to 4.7 min."]}}